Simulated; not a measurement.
{"formula": "Ca2Cu", "space_group": "Pnma", "property": "relaxed structure and formation energy", "method": {"name": "r²SCAN", "program": "dft", "known_error": "On alloys and other crystals with few anions or none in our tests, it missed measured formation enthalpies by 0.05 eV per atom and volumes by 1.5% on average. Its competing phases and elements may have used any of our builds. Put on one zero, their energies agreed within 0.13 meV per atom in nine of ten, but about one magnetic run in fifty ended in another state."}, "notes": ["A learned potential took the relaxation's first steps, and DFT finished it. No distortion of lower symmetry was looked for, except any that an order of spins or orbitals brings, so the crystal may be unstable against one.", "The hull is built from a list of measured and predicted phases of these elements, in the same method. Most of those were relaxed by a learned potential and then loosely by DFT, which in a few left the potential's cell as it was.", "In our tests the cohesive energies of 22 transition metals missed by 0.4 eV per atom on average, and a compound carries its elements' errors in proportion.", "The states at the Fermi level are averaged over about 0.1 eV.", "A label such as Ca1 counts that element's sites, in the structure's order.", "A crystal with this formula and space group has been made, but this one began from another, predicted structure, and needn't have the same arrangement of atoms.", "The formation energy is relative to fcc Ca and fcc Cu."], "structure": {"cell": {"a": 7.92, "b": 4.539, "c": 9.414}, "sites": [["Ca", "4c", 0.0218, 0.25, 0.1691], ["Ca", "4c", 0.1491, 0.25, 0.568], ["Cu", "4c", 0.2604, 0.25, 0.876]], "relaxed_in": "r²SCAN", "before_relaxation": {"source": "a calculated one from the Alexandria database", "space_group": "Pnma", "cell": {"a": 7.942, "b": 4.51, "c": 9.531}, "sites": [["Ca", "4c", 0.0217, 0.25, 0.1703], ["Ca", "4c", 0.1494, 0.25, 0.5658], ["Cu", "4c", 0.2613, 0.25, 0.872]]}}, "values": {"formation_energy_eV_per_atom": -0.014, "energy_above_hull_meV_per_atom": 70, "cohesive_energy_eV_per_atom": 2.7, "band_gap_eV": 0.0, "states_at_fermi_level_per_eV_per_atom": 0.71, "unenhanced_sommerfeld_coefficient_mJ_per_K2_per_mol_of_atoms": 1.66, "density_g_per_cm3": 2.82, "volume_Å3_per_atom": 28.2, "magnetic_order": "none", "dimensions_of_bonding": 3, "is_polar": false, "nearest_neighbours_Å": {"Ca–Cu": 2.99}, "neighbours": {"Ca1": "5 Cu (2 at 3.21, 1 at 3.34 and 2 at 3.45 Å) and 8 Ca at 3.58 to 3.92 Å", "Ca2": "4 Cu (2 at 2.99, 1 at 3.03 and 1 at 3.12 Å) and 8 Ca at 3.52 to 3.89 Å [distorted cuboctahedron]", "Cu": "9 Ca at 2.99 to 3.45 Å"}, "lowest_mixture_of_other_formulas": [{"formula": "Ca3Cu2", "space_group": "Cmc2_1", "share_of_atoms": 0.833, "formation_energy_eV_per_atom": -0.092, "structure_is_by_analogy": true}, {"formula": "Ca", "share_of_atoms": 0.167}], "energy_above_that_mixture_meV_per_atom": 63}, "notes_on_the_results": {"notes": ["The crystal lies 70 meV per atom above another structure of this formula, one from the Materials Project in space group Pnma too but with its atoms arranged differently. That structure has a formation energy of −0.084 eV per atom and 30.5 Å³ per atom, and is listed with 12 atoms in its primitive cell. On its own mesh of k-points, that structure's gap is zero in r²SCAN.", "No lower state came from starting with parallel or opposed spins."]}, "run_times": {"relaxation_and_ground_state": ["The learned potential PET-MAD, first guess at the structure, which DFT may not use (12 atoms): 16 s on 4 vCPUs (Intel Xeon).", "r²SCAN single point, 8 runs (12 atoms): from 23 s (108 k-points, light settings) to 78 s (108 k-points, spin-polarised, light settings) on 4 vCPUs (Intel Xeon), summing to 7.6 min.", "r²SCAN single point, 3 runs (12 atoms): from 8 s (270 k-points) to 21 s (108 k-points, spin-polarised, light settings) on 16 vCPUs, summing to 38 s.", "r²SCAN relaxation (12 atoms, 120 k-points, 5 steps): 9 s on 16 vCPUs (Intel Xeon).", "r²SCAN single point with band energies (12 atoms, 144 k-points, bands at 137 k-points): 11 s on 16 vCPUs (AMD EPYC).", "Together these used 47 vCPU-minutes."]}}